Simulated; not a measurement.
{"formula": "SiO2", "space_group": "P3_221", "property": "point defect", "of": {"defect": "Sb on Si's site"}, "method": {"name": "r²SCAN supercell at one k-point, searched from several starting structures in PBEsol, corrected for its size, and set against HSE06's band edges, with the energies of the states that are stable or nearly so from a larger supercell of 162 atoms", "program": "VASP 6.6.1, with our DFT code for the band edges and the permittivity, and pydefect 0.10.1 for the correction", "known_error": "Twenty donors' levels were 0.15 eV from measured ones on average, but the seven deeper than 0.1 eV were 0.4 off and the worst 1.4; formation energies were 0.5 eV off for Schottky and Frenkel pairs, nearly all in halides, and a like calculation of neutral oxygen vacancies was 0.8 eV off; those tests had no larger supercell."}, "notes": ["Charges from +1 to −3 were calculated, in a supercell of 72 atoms whose images lie 9.8 Å apart. There, at one mean-value k-point, away from Γ, VASP relaxed 21 defect structures with PBEsol, and then, with r²SCAN, the best at each charge that the defect held. A relaxation stops, often at its first step in the second functional, once it is predicted to gain under 4 meV more in the first or 8 meV in the second, and that gain is counted. One that runs out of steps may have up to 50 meV left. The size correction (after Kumagai and Oba) uses a static permittivity of 4.4 to 4.6 by axis.", "The remaining notes are on the crystal's structure and ground state.", "The gap in r²SCAN is typically 20 to 30% too narrow, by our tests."], "caution": "Some of these results are doubtful; see the notes after them.", "values": {"host_band_gap_eV": 7.78, "stable_charges": [1, 0, -1], "transition_levels": [{"charges": "+1/0", "above_valence_band_eV": 3.46, "below_conduction_band_eV": 4.32}, {"charges": "0/-1", "above_valence_band_eV": 4.24, "below_conduction_band_eV": 3.54}], "formation_energy_with_fermi_level_at_valence_band_top_eV": {"+1": -1.03, "0": 2.43, "-1": 6.67, "-2": 14.88}, "formation_energy_with_fermi_level_in_mid_gap_eV": 2.43, "growth_for_these_energies": {"favours_the_defect": "most", "chemical_potentials_from_elements_at_0_K_eV": {"Sb": -0.6, "Si": -5.17}, "in_equilibrium_with": ["solid SbO₂ from the Materials Project"]}, "unpaired_electrons": {"+1": 0, "0": 1, "-1": 0}, "capture_of_a_carrier": {"charge_before": -1, "captures": "hole", "zero_phonon_line_eV": 4.24, "relaxation_energy_eV": 1.48, "mean_phonon_energy_meV": 65, "huang_rhys_factor": null, "classical_barrier_to_nonradiative_capture_eV": 1.29, "emission_peak_if_radiative_eV": 2.76, "emission_width_at_300_K_eV": 0.79}}, "structure": {"cell": {"a": 4.923, "c": 5.418}, "sites": [["Si", "3a", 0.4693, 0, "2/3"], ["O", "6c", 0.1448, 0.7315, 0.5483]], "relaxed_in": "r²SCAN", "starting_structure": "a measured one from the Crystallography Open Database"}, "ground_state": {"method": "r²SCAN", "program": "our DFT code", "energy_above_hull_meV_per_atom": 0, "magnetic_order": "none"}, "notes_on_the_results": {"notes": ["Aligned by the mean electrostatic potential, HSE06's valence-band top lies 0.88 eV below r²SCAN's, and its conduction-band bottom 0.30 eV above r²SCAN's, whose gap is 6.60 eV with the supercell's settings. Unless it is said below, a deep level stays put while those edges move, so its depth changes by that edge's shift.", "With r²SCAN, VASP also relaxed the states that are stable or nearly so in a larger supercell, of 162 atoms whose images lie 13.8 Å apart, and corrected them likewise. That changed their energies by 0.00 eV at +1, −0.09 eV at 0, −0.18 eV at −1, +0.18 eV at −2 and +0.59 eV at −3. The results include those changes, while the structures, the relaxation that follows a capture and any other state's energy are the first cell's. Counting from the valence-band top, the first cell alone gave (+1/0) at 3.55 eV; (0/−1) at 4.33 eV.", "At a charge of +1, it has 4 O at 1.85 Å, where Si had 4 O at 1.61 Å. At a charge of 0, with one unpaired electron and 85% of the atoms' spin on one Sb and two O, it has 4 O at 1.92 to 2.01 Å, where Si had 4 O at 1.61 Å, and lies 0.3 Å off the site, and one O atom has moved 0.7 Å away from the defect's site. At a charge of −1, it has 4 O at 1.97 to 2.10 Å, where Si had 4 O at 1.61 Å, and lies 0.5 Å off the site, and one O atom has moved 1.0 Å off its site.", "At a charge of −1 the defect can capture a hole from the valence-band top, which frees 4.24 eV. The atoms then move, by 12.0 amu^½ Å in mass-weighted distance, and give 1.48 eV to phonons, so the emission peaks at 2.76 eV. Of that relaxation, 0.37 eV is the correction for the cell's size, mostly for the ions' polarisation beyond it. The motion and its forces are only those within the cell. By the forces that set off that motion, the phonons' mean energy is 65 meV, and so the Huang–Rhys factor is 23. That makes the band 0.73 eV wide at half its height in the cold, and 0.79 eV at 300 K. The two states' parabolas cross 1.3 eV up, which is the classical barrier to capture without light. Any error in HSE06's gap passes into these energies. Stiff modes rule the phonons' mean energy, and far softer ones the atoms' motion, so that Huang–Rhys factor can't be trusted. The hole is taken from its band's edge, though by this method it first traps itself in this crystal, by 0.68 eV, which would lower the zero-phonon line by as much. In our tests in GaN, this method's emission peaks were 0.15 to 0.9 eV too low.", "At a charge of −3 at least one starting structure didn't settle, or rearranged the whole cell, and is left out.", "With the Fermi level at the valence-band top, the formation energy is 23.24 eV at a charge of −3. By these runs that charge is never stable, and in a larger cell the defect may not keep it.", "O₂ is taken as no richer than at 1000 K and 1 bar, and all else is at 0 K. With the Fermi level less than 1.03 eV above the valence-band top, or less than 1.11 eV below the conduction-band bottom, its energy is below zero, so it would form until it had pushed the Fermi level back. The supercell's shape and volume were held, and the strain around this Sb reaches its images, so the formation energies may be too high or too low.", "Only the nearest neighbours are listed, so longer bonds may be left out. HSE06 often makes so wide a gap too narrow, by a few tenths of an eV or, in the widest, by over 2 eV, so levels may lie further from one edge or both than is given, and one just inside the true gap may be missed. The edges' error also passes into the formation energies of charged states, and of those with a shallow or localised carrier.", "The functionals r²SCAN, HSE06 and DD-RSH-CAM agree that this defect can turn positive (a donor level) or negative (an acceptor level), but not on its charges: in r²SCAN and HSE06 it is stable at a charge of +1, 0 and −1; in DD-RSH-CAM at +1, 0, −1, −2 and −3. A level counts here however deep it is, and needn't dope the crystal. Of the levels that can be compared, (+1/0) differs most: r²SCAN, HSE06 and DD-RSH-CAM put it 44%, 46% and 55% of the way up their gaps, and differ by 11% of the gap. These results aren't independent: each hybrid starts from r²SCAN's structures and spins and tries no other charge, and r²SCAN takes HSE06's band edges."]}, "run_times": {"this_property": ["Our DFT code, r²SCAN single point (9 atoms, 5×5×5 k-mesh): 3 s on 4 vCPUs (AMD EPYC).", "Our DFT code, HSE06 single point with band energies (9 atoms, 4×4×4 k-mesh, bands at 3 k-points): 11 s on 16 vCPUs (AMD EPYC).", "Our DFT code, r²SCAN single point with band energies (9 atoms, 180 k-points, bands at 4 k-points): 4 s on 4 vCPUs (AMD EPYC).", "Our DFT code, r²SCAN DFPT Γ-point phonons, permittivity and Born charges with their ground state (9 atoms, 5×5×5 k-mesh, further k-points of its own for the field's response): 11 s on 16 vCPUs (AMD EPYC).", "pydefect, finite-size charge corrections, 26 runs: 2 to 3 s each on 4 vCPUs (Intel Xeon), summing to 56 s.", "Its runs, timed or not, include those on the perfect crystal, and any on an element, but not those behind its hull of competing phases."]}}